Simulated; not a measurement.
{"formula": "La2Fe2Si2N", "space_group": "C2/m", "property": "magnetic moments under pressure", "method": {"name": "r²SCAN, from cells of slightly less and more volume with the shape and atoms relaxed, at 0 K", "program": "dft", "known_error": "In our tests of r²SCAN on three strongly magnetic metals, the net moment's fall with pressure was within 12% of the measured one in two of them, but three times too small in YFe₂, and in 29 crystals whose d ln m/d ln V was 1 or more, another meta-GGA found no magnetic order in half, and typically differed by a factor of two in the rest."}, "notes": ["The remaining notes are on the crystal's structure and ground state.", "r²SCAN can give a metal moments that are too large, or that the real one lacks, and can choose the wrong order."], "caution": "The crystal's structure or ground state is in some doubt; see the notes after the results.", "values": {"log_moment_slope_with_log_volume": 1.25, "hydrostatic_bulk_modulus_GPa": 82.3}, "structure": {"cell": {"a": 11.2, "b": 3.996, "c": 7.112, "beta": 126.93}, "sites": [["La", "4i", 0.4461, 0, 0.7051], ["Fe", "4i", 0.1885, 0, 0.0807], ["Si", "4i", 0.1819, 0, 0.7401], ["N", "2a", 0, 0, 0]], "relaxed_in": "r²SCAN", "starting_structure": "a calculated one, made by putting other elements into a structure from the Materials Project or the Crystallography Open Database and relaxing it with the learned potential PET-OMat"}, "ground_state": {"method": "r²SCAN", "program": "dft", "energy_above_hull_meV_per_atom": 73, "magnetic_order": "antiferromagnetic"}, "notes_on_the_results": {"notes": ["With 2% less and more volume (steps of 0.02 in ln V), and the shape and atoms relaxed, in the same magnetic order, the pressure changes by +1.69 and −1.60 GPa, which is a bulk modulus of 82.3 GPa. Each 1% of volume changes a by 0.29%, b by 0.16% and c by 0.25%, and the angles too.", "The integral of the spin density's size, which is 0.77 μB per atom, changes by −2.47% when squeezed and by +2.51% when stretched, so d ln m/d ln V is 1.25.", "The remaining notes are on the crystal's structure and ground state.", "In its magnetic order, a distortion strains the crystal by up to 0.3% and shifts atoms by up to 0.03 Å, which is averaged out in the structure that is given."]}, "run_times": {"this_property": ["r²SCAN relaxation in a fixed cell, 11 runs (14 atoms, 360 k-points, spin-polarised): from 51 s (2 steps) to 2.7 min (5 steps) on 16 vCPUs, summing to 18 min."]}}